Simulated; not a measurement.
{"step": "the O vacancy + H₂ → 2 H on its cations", "site": "a vacancy of O", "place": "1.9 Å into the amorphous Al₂O₃ from interface 1, bixbyite In₂O₃(001) under amorphous Al₂O₃", "stack": "amorphous Al₂O₃ on bixbyite In₂O₃(001)", "series": ["the reactions of one O vacancy (at O203, a vacancy of O) in a stack of amorphous Al₂O₃ on bixbyite In₂O₃(001), by the reagent", "the step the O vacancy + H₂ → 2 H on its cations, at the O vacancy of amorphous Al₂O₃ in a stack of amorphous Al₂O₃ on bixbyite In₂O₃(001), by its depth at interface 1, bixbyite In₂O₃(001) under amorphous Al₂O₃"], "model": "The clean cell has 230 atoms and is 10.2 × 10.2 Å in the plane. It repeats 15 Å of bixbyite In₂O₃ and 12 Å of amorphous Al₂O₃, with no vacuum. The periodic stack has 15 Å of bixbyite In₂O₃(001), at its own lattice, and 12 Å of amorphous Al₂O₃, with two abrupt interfaces and no hydrogen. The glass was melted and quenched between the crystal's faces, with springs to keep the crystal whole, on the learned potential NEP89, and then annealed on the learned potential PET-MAD, while a restraint kept the layers from polarising along the normal. This one was chosen from 8 that r²SCAN relaxed, by their energies, gaps, built-in fields and odd coordinations. r²SCAN aged it by keeping whichever of 140 local disturbances lowered it, and relaxed its atoms and its period. It is one model of many possible local structures. The disorder of so small a cell leaves a built-in field of about 0.5 V/nm in the film, in HSE06, which shifts its levels with depth.", "method": "Plane-wave PAW DFT in our DFT code, with waves that fade out about a cutoff of 510 eV and end at 561, the one k-point (¼, ¼, ¼) and 0.01 eV of Gaussian smearing. A model of springs sketched routes for this step, with its possible partners and the sides from which they meet. A learned potential followed those, and proposed 2 routes. The meta-GGA r²SCAN took a single point at each one's top, and relaxed the ends of each, with all atoms free in a fixed lattice. It ran a climbing-image nudged elastic band of five inner images on 2 of them, and the one with about the lowest top is given, with a preference for the named bonds and for low ends. The values in the screened hybrid HSE06, the double range-separated hybrid HISS, r²SCAN+rVV10 and the GGA RPBE are single points on r²SCAN's structures. The periodic images of each stage's fitted dipole are removed by this study's own model of layered dielectrics. Every functional's start, top and end were solved with a search for lower electronic states. This is one step at one site of one model, and another mechanism can be lower. The energies have no vibrations, tunnelling or temperature.", "known_errors": "Against 10 measured activation energies of H₂'s reaction with dangling bonds and of the H's loss, with zero-point terms, HSE06 was 0.35 eV off on average (16% of their size). That missed our marks, but beat predicting no change between like cases. The others' mean misses were: HISS 0.36 eV (17%), r²SCAN 0.39 eV (18%). At the Si and Ge of a channel, its barriers counted from H₂ in the gas were on average 0.33 eV too low (21%), and its energies to free an H atom 0.48 eV too high (18%). Some of the measured barriers count from H₂ dissolved in the oxide, which could move that first error by 0.1 eV (6%) either way. Those are all in Si, SiGe, SiC or SiO₂, and no other material's, passivant's or step's energy was checked. In 162 cases drawn at random, a wider search from another seed found a top over 0.1 eV lower in r²SCAN for 11, by up to 1.05 eV (65% of its barrier). In 124 cases, VASP's r²SCAN barrier on the same structures differed by 0.01 eV on average (0.9%). A site alone was relaxed once from the clean stack's structure, with no search for lower forms. ", "notes": ["The hybrids' values are single points on r²SCAN's path.", "In HSE06, HISS, r²SCAN, r²SCAN+rVV10 and RPBE the start has two electrons in the stack's own bands, or on atoms further from the site. Its energy then may depend on this thin cell, so no barrier or reaction energy uses it.", "In HSE06, HISS, r²SCAN, r²SCAN+rVV10 and RPBE the top has an electron in the stack's own bands, or on atoms further from the site. Its energy then may depend on this thin cell, so no barrier or reaction energy uses it."], "conventions": "The reaction energy is the end's less the start's. Each is this route's own local minimum, with the reactants or the products side by side, and their lowest form can lie well under it. Atoms keep their numbers in the clean stack, but for added ones and the site's own H, which follow those, and z runs across the layers. Each near atom is given in one periodic image, so a bond may cross the cell's edge. An IAO charge is an atom's charge in our DFT code's intrinsic atomic orbitals.", "bonds_in_r²SCAN": {"broken": ["Al140–O216", "H231–H232"], "formed": ["In47–O216", "In48–O206", "Al140–H231", "Al140–H232", "Al143–H232", "Al159–H231", "Al164–H231"]}, "eV over the neutral site alone and H₂ in the gas": {"end": {"HSE06": -0.18, "HISS": -0.46, "r²SCAN": -0.23, "r²SCAN+rVV10": -0.3, "RPBE": 0.47}}, "paths": {"r²SCAN": {"note": "These energies are of the electronic state that the band followed. With the atoms unmoved, the search for lower states lowered the top by 0.21 eV. Only the start, top and end were searched.", "distance_along_it_angstrom": [0.0, 0.31, 1.38, 2.07, 2.72, 3.07, 4.06], "uncorrected_energy_eV": [0.0], "lengths_angstrom": {"In47–O216": [2.52, 2.5, 2.43, 2.36, 2.29, 2.26, 2.21], "In48–O206": [2.75, 2.69, 2.49, 2.35, 2.33, 2.33, 2.34], "Al140–O216": [1.81, 1.8, 1.8, 1.88, 2.02, 2.09, 2.85], "Al140–H231": [3.17, 3.12, 2.76, 2.69, 2.52, 2.41, 1.87], "Al140–H232": [2.72, 2.63, 2.46, 2.36, 2.06, 1.96, 1.72], "Al143–H232": [2.13, 2.09, 2.02, 1.71, 1.63, 1.65, 1.68], "Al159–H231": [3.66, 3.61, 3.09, 2.75, 2.28, 1.96, 1.86], "Al164–H231": [2.93, 2.82, 2.3, 1.74, 1.59, 1.64, 1.8], "H231–H232": [0.75, 0.75, 0.74, 1.26, 1.88, 2.01, 2.06]}}}, "hydrogen's_vibrations_in_r²SCAN": {"moving_atoms_with_all_others_held": ["H231", "H232"], "harmonic_modes_per_cm": {"start": [339, 351, 510, 682, 787, 4247], "top": ["692i", 666, 715, 803, 1128, 1452], "end": [771, 861, 963, 1249, 1620, 1872]}, "zero_point_energy_to_add_eV": {"barrier": {"H": -0.133, "D": -0.094}, "reverse_barrier": {"H": -0.159, "D": -0.113}, "reaction_energy": {"H": 0.026, "D": 0.018}}}, "electrons_in_HSE06": {"gap of bixbyite In₂O₃, eV": 2.6, "start": {"iao_charges": {"H231": 0.06, "H232": 0.04, "Al140": 1.28, "Al143": 1.3, "Al164": 1.33}}, "top": {"iao_charges": {"H231": -0.05, "H232": -0.13, "Al140": 1.28, "Al143": 1.16, "Al164": 1.18}, "hirshfeld_spins": {"H231": -0.25, "H232": -0.14, "Al164": -0.14, "Al143": -0.11}}, "end": {"iao_charges": {"H231": -0.28, "H232": -0.26, "Al140": 1.19, "Al143": 1.21, "Al164": 1.25}, "localised orbitals over the valence edge of bixbyite In₂O₃": [{"eV": 0.83, "spin": "both", "filling": 1.0, "largest_shares": {"H231": 0.3, "O171": 0.17, "O224": 0.14, "H232": 0.07}}]}}, "ends_in_r²SCAN": {"start": [{"atom": "H231", "bonds_angstrom": {"H232": 0.751}}, {"atom": "H232", "bonds_angstrom": {"H231": 0.751}}, {"atom": "Al140", "bonds_angstrom": {"O227": 1.713, "O224": 1.743, "O205": 1.758, "O216": 1.807}, "bond_angles_degrees": [100.6, 102.5, 103.1, 111.6, 112.3, 123.3]}, {"atom": "Al143", "bonds_angstrom": {"O120": 1.798, "O206": 1.801, "O114": 1.814, "O113": 1.832}, "bond_angles_degrees": [88.9, 93.3, 102.2, 114.4, 116.3, 127.0]}, {"atom": "Al164", "bonds_angstrom": {"O225": 1.8, "O199": 1.864, "O221": 1.891, "O184": 1.936, "O171": 1.97}}], "end": [{"atom": "H231", "bonds_angstrom": {"Al164": 1.796, "Al159": 1.856, "Al140": 1.869}, "bond_angles_degrees": [96.8, 100.9, 162.0]}, {"atom": "H232", "bonds_angstrom": {"Al143": 1.677, "Al140": 1.721}, "bond_angles_degrees": [137.1]}, {"atom": "Al140", "bonds_angstrom": {"H232": 1.721, "O227": 1.746, "O224": 1.782, "O205": 1.8, "H231": 1.869}}, {"atom": "Al143", "bonds_angstrom": {"H232": 1.677, "O120": 1.817, "O114": 1.867, "O206": 1.886, "O113": 1.941}}, {"atom": "Al164", "bonds_angstrom": {"H231": 1.796, "O225": 1.824, "O199": 1.895, "O171": 1.94, "O184": 1.997, "O221": 2.029}}]}, "near_atoms_in_r²SCAN_angstrom": {"start": {"H232": [-0.53, 0.49, 0.31], "H231": [-0.06, 0.44, 0.89], "Al143": [1.18, 1.23, -0.72], "Al140": [-1.51, -1.73, -0.92], "O206": [1.86, -0.4, -1.09], "O224": [-1.62, -1.53, 0.81], "O113": [-0.32, 1.99, -1.44], "O120": [1.78, 1.95, 0.82], "O227": [-2.09, -0.36, -1.77], "Al164": [1.43, -1.64, 2.34], "O205": [-0.12, -2.45, -1.72], "O199": [2.69, -0.71, 1.33], "O184": [0.8, 0.09, 2.94], "O171": [1.3, -2.8, 0.75], "Al156": [2.68, -1.87, -0.05], "O176": [-1.7, 2.94, 0.87], "Al130": [-1.74, 2.93, -0.91], "Al136": [1.92, 1.49, 2.55], "O114": [2.3, 2.33, -1.63], "Al134": [-2.48, 1.66, 2.04], "Al159": [-1.21, -2.92, 1.78], "O115": [-3.41, 0.55, 0.92], "O225": [0.01, -2.53, 3.01], "O216": [-2.82, -2.94, -1.19], "Al147": [3.12, 2.99, 0.07], "In48": [3.76, 1.01, -2.5], "O116": [-1.48, -4.35, 0.74], "Al129": [3.85, -0.54, 2.64], "In44": [-3.6, -1.44, -2.88], "O221": [2.93, -1.92, 3.46], "In47": [-1.09, -4.08, -2.63], "Al135": [-0.43, -2.59, 4.76]}, "top, those over 0.1 Å from the start": {"H232": [0.0, 0.0, 0.0], "H231": [0.28, -0.77, 0.96], "Al143": [1.11, 1.1, -0.67], "Al140": [-1.46, -1.62, -0.92], "O206": [2.18, -0.39, -1.22], "O224": [-1.86, -1.57, 0.77], "O113": [-0.34, 2.1, -1.56], "Al164": [1.31, -1.52, 2.14], "O205": [-0.1, -2.36, -1.76], "O184": [0.87, 0.15, 3.07], "O171": [1.47, -2.88, 0.66], "Al156": [2.84, -1.91, -0.07], "O216": [-2.72, -2.95, -1.3], "In48": [3.71, 0.94, -2.42]}, "end, those over 0.1 Å from the start": {"H232": [-0.12, 0.22, -0.13], "H231": [-0.04, -1.56, 0.9], "Al140": [-1.02, -1.16, -0.64], "O206": [2.16, -0.33, -1.25], "O224": [-2.22, -1.61, 0.59], "O113": [-0.31, 2.15, -1.58], "O227": [-2.0, -0.31, -1.81], "Al164": [1.29, -1.66, 2.1], "O205": [-0.04, -2.26, -1.68], "O171": [1.64, -2.97, 0.71], "Al156": [2.93, -1.95, -0.06], "Al159": [-1.29, -2.71, 1.66], "O115": [-3.53, 0.66, 0.97], "O225": [-0.02, -2.61, 2.95], "O216": [-2.89, -3.14, -1.48], "Al129": [3.72, -0.55, 2.65], "In44": [-3.47, -1.52, -2.75], "O221": [2.84, -1.96, 3.38], "In47": [-1.1, -3.92, -2.52]}}, "other_routes_in_r²SCAN": ["Its top lies 0.00 eV over the given one's."], "run_times": ["r²SCAN relaxation in our DFT code (230 atoms): 73 s on 16 vCPUs (AMD EPYC).", "r²SCAN single point with a search for lower states in our DFT code, 5 runs (229 to 231 atoms): 100 to 605 s each on 16 vCPUs (AMD EPYC, Intel Xeon).", "sketches of the reaction's routes from a model of springs: 5 s on 2 vCPUs (AMD EPYC).", "searches for saddles and their ends with a learned potential, and not DFT (231 atoms): 103 s on one shared H100.", "r²SCAN single point in our DFT code, 2 runs (231 atoms): 43 to 61 s each on 16 vCPUs (AMD EPYC, Intel Xeon).", "r²SCAN relaxation of a reaction's end in our DFT code, 5 runs (229 to 231 atoms): 68 to 319 s each on 16 vCPUs (AMD EPYC, Intel Xeon).", "r²SCAN elastic band in our DFT code, 2 runs (231 atoms): 859 to 969 s each on 16 vCPUs (AMD EPYC).", "HSE06 single point with a search for lower states in our DFT code, 5 runs (229 to 231 atoms): 26 to 42 s each on one H200.", "HISS single point with a search for lower states in our DFT code, 5 runs (229 to 231 atoms): 42 to 64 s each on one H200.", "RPBE single point with a search for lower states in our DFT code, 5 runs (229 to 231 atoms): 72 to 326 s each on 16 vCPUs (AMD EPYC, Intel Xeon).", "r²SCAN+rVV10 single point with a search for lower states in our DFT code, 5 runs (229 to 231 atoms): 106 to 564 s each on 16 vCPUs (AMD EPYC, Intel Xeon).", "r²SCAN displacements of hydrogen in our DFT code, 3 runs (231 atoms): 210 to 792 s each on 16 vCPUs (AMD EPYC, Intel Xeon)."]}